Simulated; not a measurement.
{"material": "amorphous SiO₂/largely crystalline HfO₂ with an oxide layer of 50% Ce and 50% W", "family": "dipole layers between amorphous silica and largely crystalline hafnia", "design": {"dopant": "Ce", "codopant": "W", "share": 50}, "added_cations_1e14_per_cm2": {"Ce": 3.63, "W": 3.63}, "method": "Learned potentials made this structure. NEP89 quenched the two films, and PET-MAD relaxed them, and then, with every mass set to 25 u, melted the middle of the stack at 5000 K, held it at 3200 K for 4.5 ps, cooled it to 1400 K in 9 ps and then to 100 K, and relaxed it. r²SCAN at 500 eV (PAW, Γ point, dipole correction) then relaxed it for up to 12 steps, towards 0.12 eV/Å. Atoms tagged 0 stayed where the potentials put them, and those tagged 2 moved as one body. The undoped stacks' and crystalline oxides' values were calculated beforehand in the DFT code, with the same PAW files. A threshold shift is the vacuum step of a blank, which is the same stack with a layer of HfO₂, less this stack's.", "check_against_measurements": "This method missed its check: for six elements, differences between mean shifts were 0.32 V off, where 0.25 was allowed and predicting no change gives 0.44. That supports a large change's direction, and not its size. The other quantities are unchecked. No measured shift was compared for Ce. No measured shift was compared for W.", "limits": "There is no silicon channel, gate metal or fixed charge, and the layer was put at the interface by hand. The potentials have no explicit long-range electrostatics. PET-MAD's energies favour large dipoles more than r²SCAN's do, so it probably exaggerates differences between layers. The slab's free faces can set its gap. The melt's height is fixed by an assumed volume for each oxide, which the added thickness mostly repeats.", "note": "This is one small glass. Its step scatters from glass to glass by 0.6 to 1.2 V, depending on the layer, so only the mean of many is a prediction. A state's shares are as the DFT code divides it among the atoms, and another division would give other shares.", "zero_of_the_shifts": "The blank only adds HfO₂ to HfO₂, which should shift nothing, yet its vacuum step lies 0.26 ± 0.05 V from that of the stack with no layer, for an unknown cause. So the zero of these shifts is unsure by about that much, and those from the blank were mostly more negative than the measured ones.", "threshold_shift_of_all_cells_V": {"mean": -0.465, "standard_error": 0.059, "cells": 124, "mean_from_the_stack_with_no_layer": -0.196}, "r2SCAN": {"vacuum_step_hafnia_less_silica_eV": 0.132, "slab_gap_eV": 0.575, "highest_filled_state_shares": {"Si": 0.0, "O": 0.95, "Hf": 0.05, "W": 0.0, "Ce": 0.0}, "lowest_empty_state_shares": {"Si": 0.0, "O": 0.05, "Hf": 0.0, "W": 0.0, "Ce": 0.95}, "threshold_shift_V": -0.528, "largest_force_left_eV_per_angstrom": 0.096, "dopants": {"Ce": {"effective_coordination_number": 5.05, "oxygen_bond_angstrom": 2.23, "share_of_its_oxygens_on_Si": 0.46, "share_of_its_oxygens_on_Hf": 0.54}, "W": {"effective_coordination_number": 4.69, "oxygen_bond_angstrom": 1.846, "share_of_its_oxygens_on_Si": 0.05, "share_of_its_oxygens_on_Hf": 0.63}}, "Si_O_Si_bridges": 40, "oxygens_on_one_Si": 16, "O_O_bonds": 0}, "structure_from_the_learned_potentials": {"cell_angstrom": [10.5, 10.5, 31.0], "elements": "Si O O Si Si Si Si O O Si Si O Si O O O O O O Si O O Si O O O O Si O Si O Si O O O O O O Si O O O Si O Si O Si Si O Si O Si Si O O Si O O O O O O O Si O Si O O O O O O O O O O Hf O O O O O O Hf Hf O Hf Hf Hf Hf O Hf O O Hf Hf Hf O O O O O O Hf Hf O O O O O O O Hf O O Hf O O O O O Hf O Hf O O O O O O O Hf O Hf O Hf Hf O O O Hf O Hf Hf O W O O O O O O O O O W O O Ce O W O O O O Ce Ce O W O O Ce", "tags": "1110011111001010100011011001101010001010101110000111001010011011011101011112112112111111121112112111212211211121221112212111221212211211211122111111111111111111111111111111", "positions_angstrom": [[0.251, 2.089, 16.445], [2.684, 5.437, 10.171], [3.689, 8.541, 11.974], [3.596, 3.694, 6.59], [5.059, 10.08, 8.41], [9.361, 4.307, 11.845], [8.768, 2.456, 14.126], [3.292, 10.301, 16.296], [8.458, 0.898, 14.227], [2.069, 8.782, 11.863], [6.963, 6.134, 8.178], [6.933, 4.547, 8.468], [9.021, 10.158, 10.866], [4.485, 0.013, 5.2], [6.173, 6.141, 14.109], [4.47, 0.942, 7.714], [10.442, 2.94, 17.777], [0.477, 1.61, 7.857], [4.698, 9.013, 7.262], [1.615, 8.083, 7.049], [5.496, 7.628, 16.403], [0.009, 6.064, 9.255], [4.222, 6.594, 6.543], [0.34, 4.951, 11.48], [8.46, 4.069, 10.52], [10.227, 4.294, 7.199], [6.672, 10.283, 8.577], [4.829, 9.384, 11.232], [1.618, 3.015, 13.112], [5.058, 1.201, 6.197], [10.177, 0.576, 16.534], [3.952, 9.093, 5.798], [10.01, 0.191, 9.701], [4.401, 7.62, 5.262], [2.312, 8.982, 5.84], [0.42, 6.954, 6.977], [9.782, 9.856, 12.251], [8.428, 6.353, 7.475], [2.985, 3.917, 9.526], [5.656, 6.439, 7.285], [1.986, 10.381, 11.543], [4.059, 3.789, 8.138], [6.379, 1.475, 11.46], [3.28, 2.804, 10.677], [7.414, 3.349, 9.444], [4.502, 2.638, 5.746], [7.608, 0.792, 7.678], [0.862, 3.185, 7.674], [8.03, 2.126, 8.549], [7.391, 7.75, 10.798], [5.041, 0.477, 11.607], [1.14, 6.01, 10.441], [9.959, 5.845, 7.716], [2.048, 3.235, 6.574], [8.496, 8.762, 10.237], [10.395, 0.1, 8.111], [6.798, 6.942, 9.545], [1.39, 3.783, 9.101], [3.802, 5.15, 5.942], [4.349, 9.497, 9.698], [6.269, 2.285, 12.83], [8.996, 0.065, 7.249], [6.671, 3.71, 21.236], [2.073, 7.365, 14.444], [0.916, 9.347, 7.85], [2.568, 0.878, 15.266], [6.234, 2.601, 10.28], [6.614, 6.627, 18.786], [6.688, 1.162, 6.362], [1.378, 7.568, 10.978], [2.917, 7.122, 7.458], [7.999, 6.814, 11.936], [4.072, 2.547, 21.612], [1.026, 8.756, 21.04], [6.567, 1.289, 20.904], [6.833, 0.257, 25.8], [6.367, 5.591, 20.924], [7.737, 0.642, 11.179], [8.763, 6.034, 24.16], [5.527, 9.68, 18.053], [1.338, 0.845, 21.653], [10.027, 3.993, 23.419], [0.438, 5.261, 15.921], [6.75, 9.192, 16.19], [8.094, 6.845, 13.925], [7.774, 3.946, 18.321], [2.394, 10.237, 20.327], [2.326, 7.104, 20.717], [0.269, 2.404, 22.511], [5.361, 5.834, 24.67], [6.598, 8.152, 21.691], [5.699, 2.234, 22.693], [3.555, 5.351, 20.709], [3.674, 9.425, 24.628], [9.521, 7.27, 19.985], [10.441, 5.933, 22.843], [7.7, 7.612, 23.454], [1.406, 3.522, 21.173], [2.558, 3.448, 18.716], [3.644, 1.369, 14.075], [6.745, 4.835, 25.644], [9.27, 5.121, 13.321], [0.465, 7.534, 23.924], [5.593, 9.876, 24.61], [9.62, 10.028, 18.297], [3.466, 7.638, 22.228], [7.507, 2.7, 23.71], [6.318, 6.029, 22.889], [8.179, 6.262, 16.041], [10.094, 2.8, 15.095], [2.085, 2.497, 23.545], [8.558, 9.049, 19.843], [2.837, 0.568, 23.372], [6.159, 7.904, 24.78], [9.327, 2.838, 12.613], [10.181, 6.946, 16.608], [5.239, 4.589, 19.09], [6.479, 0.289, 22.993], [4.719, 4.12, 23.647], [3.683, 7.287, 14.771], [3.607, 6.565, 25.172], [3.052, 3.975, 22.481], [9.303, 7.685, 22.08], [0.645, 4.489, 14.087], [8.642, 9.291, 24.071], [9.986, 0.825, 23.515], [7.622, 3.333, 14.823], [8.998, 2.421, 25.749], [8.244, 5.852, 20.727], [1.934, 5.66, 23.138], [4.554, 1.311, 24.196], [2.676, 1.664, 12.247], [6.031, 0.578, 16.006], [8.275, 0.949, 24.631], [9.592, 2.512, 20.672], [10.35, 9.323, 22.842], [8.4, 4.076, 24.845], [8.31, 0.907, 18.789], [2.342, 6.376, 18.764], [3.797, 10.347, 21.734], [2.557, 7.692, 23.928], [1.552, 9.624, 23.676], [0.793, 2.509, 19.5], [7.708, 2.488, 19.792], [6.092, 4.918, 16.443], [7.422, 5.54, 17.636], [1.801, 5.988, 13.696], [4.303, 2.359, 16.591], [1.57, 7.787, 15.955], [6.195, 8.611, 11.461], [1.345, 0.368, 14.334], [0.14, 8.147, 18.339], [3.517, 0.787, 18.91], [0.814, 0.547, 19.095], [1.847, 2.069, 16.15], [4.832, 0.986, 17.671], [3.801, 5.677, 17.03], [7.413, 8.684, 14.386], [6.342, 9.762, 20.57], [3.276, 8.559, 19.501], [3.526, 4.916, 18.76], [1.607, 8.522, 13.415], [5.978, 1.959, 18.538], [0.512, 6.162, 20.858], [8.604, 8.971, 16.837], [9.926, 9.828, 14.369], [3.48, 8.178, 17.334], [9.176, 6.112, 18.244], [4.871, 5.88, 15.294], [9.851, 7.582, 14.641], [4.155, 4.449, 14.582], [5.65, 2.522, 14.834]]}, "structure_after_r2SCAN": {"cell_angstrom": [10.5, 10.5, 31.0], "elements": "Si O O Si Si Si Si O O Si Si O Si O O O O O O Si O O Si O O O O Si O Si O Si O O O O O O Si O O O Si O Si O Si Si O Si O Si Si O O Si O O O O O O O Si O Si O O O O O O O O O O Hf O O O O O O Hf Hf O Hf Hf Hf Hf O Hf O O Hf Hf Hf O O O O O O Hf Hf O O O O O O O Hf O O Hf O O O O O Hf O Hf O O O O O O O Hf O Hf O Hf Hf O O O Hf O Hf Hf O W O O O O O O O O O W O O Ce O W O O O O Ce Ce O W O O Ce", "tags": "1110011111001010100011011001101010001010101110000111001010011011011101011112112112111111121112112111212211211121221112212111221212211211211122111111111111111111111111111111", "positions_angstrom": [[0.526, 1.996, 16.352], [2.745, 5.417, 10.132], [3.803, 8.513, 11.966], [3.596, 3.694, 6.59], [5.059, 10.08, 8.41], [9.459, 4.278, 11.8], [9.012, 2.385, 14.085], [3.558, 10.224, 16.183], [8.704, 0.829, 14.177], [2.185, 8.754, 11.8], [6.963, 6.134, 8.178], [6.933, 4.547, 8.468], [9.093, 10.131, 10.842], [4.485, 0.013, 5.2], [6.374, 6.107, 13.975], [4.47, 0.942, 7.714], [10.698, 2.832, 17.688], [0.477, 1.61, 7.857], [4.698, 9.013, 7.262], [1.615, 8.083, 7.049], [5.707, 7.575, 16.283], [0.034, 6.065, 9.25], [4.222, 6.594, 6.543], [0.44, 4.93, 11.446], [8.515, 4.051, 10.505], [10.227, 4.294, 7.199], [6.672, 10.283, 8.577], [4.928, 9.38, 11.232], [1.834, 2.991, 13.078], [5.058, 1.201, 6.197], [10.5, 0.46, 16.428], [3.952, 9.093, 5.798], [10.066, 0.216, 9.701], [4.401, 7.62, 5.262], [2.312, 8.982, 5.84], [0.42, 6.954, 6.977], [9.874, 9.764, 12.197], [8.428, 6.353, 7.475], [3.001, 3.887, 9.516], [5.656, 6.439, 7.285], [2.101, 10.342, 11.463], [4.059, 3.789, 8.138], [6.483, 1.466, 11.461], [3.321, 2.759, 10.637], [7.436, 3.354, 9.442], [4.502, 2.638, 5.746], [7.608, 0.792, 7.678], [0.862, 3.185, 7.674], [8.03, 2.126, 8.549], [7.473, 7.76, 10.748], [5.13, 0.482, 11.622], [1.209, 5.998, 10.394], [9.959, 5.845, 7.716], [2.048, 3.235, 6.574], [8.551, 8.775, 10.139], [10.395, 0.1, 8.111], [6.804, 6.945, 9.541], [1.39, 3.783, 9.101], [3.802, 5.15, 5.942], [4.395, 9.5, 9.717], [6.49, 2.269, 12.835], [8.996, 0.065, 7.249], [6.94, 3.575, 21.092], [2.271, 7.319, 14.35], [0.916, 9.347, 7.85], [2.845, 0.826, 15.18], [6.277, 2.604, 10.305], [6.844, 6.516, 18.665], [6.688, 1.162, 6.362], [1.475, 7.553, 10.92], [2.917, 7.122, 7.458], [8.157, 6.836, 11.849], [4.41, 2.346, 21.495], [1.295, 8.56, 20.919], [7.093, 1.144, 20.908], [7.148, 0.04, 25.697], [6.65, 5.458, 20.8], [7.825, 0.624, 11.16], [9.078, 5.816, 24.057], [5.736, 9.554, 17.959], [1.658, 0.617, 21.596], [10.342, 3.776, 23.315], [0.643, 5.202, 15.8], [6.992, 9.144, 16.137], [8.275, 6.852, 13.836], [8.001, 3.815, 18.151], [2.663, 10.062, 20.23], [2.596, 6.911, 20.602], [0.572, 2.188, 22.409], [5.675, 5.616, 24.566], [6.905, 7.963, 21.569], [6.011, 2.077, 22.614], [3.823, 5.164, 20.56], [3.988, 9.208, 24.525], [9.808, 7.139, 19.893], [10.753, 5.717, 22.749], [8.014, 7.394, 23.35], [1.737, 3.303, 21.077], [2.815, 3.316, 18.567], [3.93, 1.382, 14.045], [7.06, 4.618, 25.54], [9.365, 5.091, 13.264], [0.78, 7.317, 23.82], [5.908, 9.659, 24.506], [9.884, 9.924, 18.224], [3.751, 7.443, 22.102], [7.822, 2.483, 23.607], [6.624, 5.832, 22.772], [8.392, 6.214, 15.931], [10.372, 2.707, 15.006], [2.4, 2.279, 23.441], [8.862, 8.956, 19.793], [3.152, 0.351, 23.269], [6.473, 7.687, 24.677], [9.532, 2.81, 12.564], [10.389, 6.872, 16.511], [5.507, 4.435, 18.918], [6.793, 0.072, 22.889], [5.034, 3.903, 23.543], [3.882, 7.254, 14.68], [3.921, 6.348, 25.068], [3.355, 3.756, 22.376], [9.602, 7.477, 21.983], [0.807, 4.467, 13.959], [8.956, 9.074, 23.968], [10.3, 0.608, 23.412], [7.897, 3.258, 14.834], [9.312, 2.203, 25.646], [8.518, 5.7, 20.574], [2.248, 5.442, 23.034], [4.868, 1.094, 24.093], [2.836, 1.592, 12.242], [6.298, 0.546, 15.996], [8.59, 0.732, 24.527], [9.914, 2.369, 20.577], [10.663, 9.106, 22.756], [8.714, 3.859, 24.742], [8.605, 0.842, 18.617], [2.616, 6.243, 18.644], [4.123, 10.146, 21.594], [2.871, 7.475, 23.824], [1.866, 9.406, 23.573], [1.098, 2.377, 19.377], [8.052, 2.398, 19.692], [6.312, 4.851, 16.29], [7.659, 5.435, 17.51], [1.994, 5.954, 13.586], [4.595, 2.323, 16.622], [1.78, 7.73, 15.87], [6.307, 8.631, 11.453], [1.66, 0.369, 14.167], [0.402, 8.032, 18.245], [3.721, 0.643, 18.813], [1.079, 0.41, 19.029], [2.127, 1.99, 16.089], [5.092, 0.886, 17.643], [4.047, 5.626, 16.894], [7.607, 8.682, 14.321], [6.628, 9.661, 20.579], [3.542, 8.4, 19.371], [3.8, 4.775, 18.618], [1.74, 8.482, 13.357], [6.21, 1.761, 18.63], [0.789, 5.979, 20.751], [8.852, 8.897, 16.755], [10.191, 9.784, 14.305], [3.709, 8.088, 17.217], [9.401, 6.01, 18.133], [5.081, 5.829, 15.171], [10.049, 7.568, 14.558], [4.384, 4.392, 14.456], [5.901, 2.514, 14.848]]}, "run_times": ["melt and quench of 2 cells with the learned potential PET-MAD, 64 runs (172 atoms): 3,196 to 5,453 s each on 4 vCPUs (AMD EPYC).", "r²SCAN relaxation, 128 runs (172 atoms): 432 to 8,788 s each on 16 vCPUs (AMD EPYC, Intel Xeon).", "HSE06 single point, 4 runs (172 atoms): 599 to 1,943 s each on 16 vCPUs (AMD EPYC, Intel Xeon)."]}